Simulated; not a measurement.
{"formula": "MnIrSi", "space_group": "P-62m", "property": "optical response and colour of a metal", "method": {"name": "r²SCAN", "program": "dft", "known_error": "In our tests on 21 metals, its reflectance near 633 nm missed the measured one by 4 percentage points in the median, but by 19 to 28 in copper, TiN and AuAl₂, and in an earlier test by 38 in VN."}, "notes": ["The spectrum is that of independent particles, without local fields or spin–orbit coupling. The free electrons' damping isn't calculated, but taken as 0.1 eV. The transitions between bands are smeared by 0.1 eV, and their lifetimes, which would smooth peaks and dips, are left out.", "A reflectance is a flat surface's at normal incidence, and the colour is that of its mirror reflection in daylight. They and ε are means over polarisations. The film is free-standing and has that mean ε, and the sunlight is AM1.5G. The sphere is far smaller than the wavelength, and a value for a range is a mean over photon energy. The dip is the lowest clear local minimum from 390 to 750 nm, and its place is only rough.", "These are the figures of the magnetic order that is given, and can change much with that order. The plasma energy and colour can be far off if the moments are false.", "The lowest plasmon is taken as the first energy at which ε₁ rises through zero with an ε₂ under 2, or under 5 if that zero is sharp. The strongest peak of energy loss can lie far higher. Over 8 eV ε₁ often grazes zero, so the plasmon can be many eV wide, and another zero could have counted. Its energy hasn't been tested against measurement.", "The remaining notes are on the crystal's structure and ground state.", "r²SCAN can give a metal moments that are too large, or that the real one lacks, and can choose the wrong order.", "r²SCAN's large moments on Mn made several metals' volumes over 5% too large in our tests."], "caution": "The crystal's structure or ground state is in some doubt; see the notes after the results.", "values": {"unscreened_plasma_energy_of_free_electrons_eV": 3.61, "least_unscreened_plasma_energy_over_polarisations_eV": 2.54, "polarisation_of_plasmon_and_onset": "along c", "lowest_plasmon_eV": 22.1, "interband_onset_eV": null, "reflectance_percent": {"450 nm": 42, "550 nm": 47, "633 nm": 48, "650 nm": 50}, "permittivity_at_633_nm": {"ε1": 5.2, "ε2": 15}, "dip_in_reflectance": {"wavelength_nm": 480, "reflectance_percent": 42}, "interband_ε2": {"0.5 eV": 26, "0.75 eV": 28, "1 eV": 20, "1.25 eV": 26, "1.5 eV": 27, "2 eV": 15, "3 eV": 15, "5 eV": 8.7}, "colour_CIELAB": {"L*": 74, "a*": 1, "b*": 4, "C*": 4}, "sunlight_absorbed_by_an_opaque_piece_percent": 48, "daylight_through_a_10_nm_film_percent": 28, "width_of_hyperbolic_range_eV": 0.0, "absorption_of_a_small_sphere_in_water_um2_per_um3": {"400 to 700 nm": 14, "700 to 1350 nm": 4.5}, "mean_interband_ε2_from_800_to_2500_nm": 25}, "structure": {"cell": {"a": 6.344, "c": 3.624}, "sites": [["Mn", "3f", 0.4094, 0, 0], ["Ir", "3g", 0.741, 0, 0.5], ["Si", "1a", 0, 0, 0], ["Si", "2d", "1/3", "2/3", 0.5]], "relaxed_in": "r²SCAN", "starting_structure": "a calculated one from the Open Quantum Materials Database"}, "ground_state": {"method": "r²SCAN", "program": "dft", "energy_above_hull_meV_per_atom": 36, "magnetic_order": "ferromagnetic"}, "notes_on_the_results": {"notes": ["The free electrons' plasma energy is 3.61 eV (2.5 across c and 5.1 along c). The plasmon is given for light polarised along c, where the crystal conducts best. That polarisation's ε₁ first rises through zero at 1.07 eV, but with an ε₂ of 23 that is too damped to count as a plasmon. The lowest zero that is sharp, or has little loss, is the plasmon at 22.10 eV.", "Up to 8 eV, the mean ε₂ of the transitions between bands has a local peak of 29 at 1.4 eV. For light polarised along c, the ε₂ of the transitions between bands is already over 1 at 0.3 eV, the lowest energy that is looked at, so no onset is given. A clear window, in which it stays under 1 just above the plasmon, is looked for only where the plasmon lies under 5 eV.", "At 633 nm, by axis, ε is 9.5 + 18i across c and −3.4 + 10i along c. Depending on the polarisation, it reflects 47% across c and 51% along c, a contrast of 4 points.", "The absorption of a small sphere of it in water has no strong, clear peak between 0.5 and 5 eV, but rises to 52 μm² per μm³ by 5 eV. The sphere's plasmon needs ε₁ near −3.5 and a small ε₂.", "From 4.81 eV to 6.21 eV, ε₁ is negative for one polarisation and positive for another, and that is the widest of several such stretches. But to count as hyperbolic it has to be larger in size than ε₂ in both, and no such range is 0.05 eV wide. Within that stretch it comes nearest at 5.28 eV, where ε is 1.9 + 8.1i across c and −1.7 + 8.3i along c.", "The remaining notes are on the crystal's structure and ground state.", "The crystal lies 36 meV per atom above another structure of this formula, one from the Materials Project in space group Pnma."]}, "run_times": {"this_property": ["r²SCAN single point with independent-particle optics (9 atoms, 896 k-points, 131 bands, k·p interpolation between the k-points, spin-polarised): 2.9 min on 4 vCPUs (AMD EPYC)."]}}